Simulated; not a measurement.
{"property": "core-level binding energies and their shifts (XPS)", "surface": "amorphous Si₃N₄ with 4.3 F and 4.3 NH per nm²", "species": "O (oxygen atom), adsorbed whole. It is bonded to 2 Si of the surface. Within the slab 3 Si–N bonds opened and 1 N–N and 1 Si–N bonds formed.", "structure_from": "r²SCAN+rVV10 in our DFT code relaxed it, after a search with a learned potential. It's the lowest structure found in which the adsorbate stays whole, and its reactions, which may lead lower, weren't searched for. In that functional it lies at -5.60 eV from the clean slab and the free adsorbate.", "series": ["Core levels after adsorption of single atoms on amorphous Si₃N₄ with 4.3 F and 4.3 NH per nm², changing the element", "Core levels after adsorption of OHx on amorphous Si₃N₄ with 4.3 F and 4.3 NH per nm², changing the number of H"], "slab": "The slab was cut from a glass that learned NEP potentials quenched from the melt, and that r²SCAN+rVV10 relaxed to zero stress. Its lower part is held, and the cut bonds there are capped with H. The learned PET-MAD-S 1.6 annealed both the glass and the slab's top, and r²SCAN+rVV10 then chose among several forms. Here its cell has 31 Si, 41 N, 18 H, 5 F and O in all, on 1.16 nm², which makes 0.86 of the added species per nm². This is one patch of 1.2 nm² of one glass, whose sites differ from each other and from other patches'. Its top has tetrahedra that share an edge, which may be unusually reactive. The clean face is metastable, as a rearranged form of a slab of 95 atoms lies about 1.7 eV lower in r²SCAN+rVV10.", "definition": "A binding energy is the energy that takes one electron out of that atom's core shell, with the other electrons relaxed and the nuclei held, as in the main line of an X-ray photoelectron spectrum (XPS). It counts from the clean face's vacuum level, with the substrate's own lines held where they are on the clean face, as spectra are aligned in practice. A measured spectrum counts from the sample's Fermi level, and so lies several eV lower, so it's the distances between the lines here, the substrate's included, that compare with one. A shift is this line less the other, so that a positive one is a higher binding energy. Its initial-state part is the change in the depth of the shell's Kohn–Sham level without a hole, and its final-state part is the rest, which is negative where the hole is better screened. Satellites, multiplets and vibrations are left out.", "method": "Plane-wave PAW DFT in VASP 6.6.1, in r²SCAN, HSE06 and PBEsol, all on that one structure, with a cutoff of 450 eV, real-space projectors, Gaussian smearing of 0.05 eV, the Γ point, and the Coulomb kernel cut off across the vacuum. The PAW files are Si_GW, N_GW, H, F and O. Each energy is the difference of two self-consistent total energies, with and without the hole (ΔSCF). The hole is spherical and has no spin, and the rest of the core is frozen. The runs have no spin. The electron leaves the slab. Our own classical correction turns the thin slab, with a hole in every cell, into a thick solid with one hole. It treats the hole as a charge in a layered dielectric (after Komsa and Pasquarello, Phys. Rev. Lett. 110, 095505, 2013), whose permittivity is the slab's own answer to a field in r²SCAN. With a hole the bands' fillings are held, with few or no empty bands, so VASP's warnings of too few bands and of their order are expected. The energy is minimised until a step gains under 3 meV, or for at most 16 steps (twice, if those still gain over 30), in PBEsol from the ground state's orbitals, and then in each other functional from the last one's. That aims at the state which grows out of the ground state, though where the hole pulls an empty level down, electrons can drift into it. Charges are Bader's, from critic2, and count the hole's own. They're only a rough guide to a shift, since a hole makes its atom's basin swell, and the border between two atoms of one element moves easily. So a species' gain of Bader electrons overstates what the hole draws from the slab, most of all where its atom is bonded to the surface. A bond here is a distance within about 0.4 Å of the sum of two covalent radii.", "scale": "The calculation gives only differences, so each functional is made to match one measured line of each element, which no shift depends on: O 1s at 539.9 eV in H2O gas (as given by Ozaki et al., 2016); Si 2p3/2 at 107.1 eV in SiH4 gas (our estimate from the 107.3 eV that Ozaki et al., 2016 give for Si 2p, which we take for the doublet's centre); N 1s at 405.52 eV in NH3 gas (as given by Jana and Herbert, 2023).", "known_errors": "Our lab check was on OH, water and small molecules on oxides, half of them on TiO₂. r²SCAN missed 14 measured shifts between two lines of one element in one sample by 0.30 eV on average, or 11% of their mean size (HSE06 by 0.31 eV and PBEsol by 0.29 eV), and by 1.1 at most, and had the right sign in 14 of the 14 of 0.2 eV or more. It missed 4 distances between lines of unlike elements by 0.34 eV on average, or 0.16% (HSE06 by 0.26 eV and PBEsol by 0.53 eV), and by 0.5 at most. That met our own marks. It had no case like this one, with such a species on this sort of substrate, so these values' errors may be larger. On the molecules by which we chose the PAW files, r²SCAN's shifts differed on average from those of all-electron PySCF, whose whole core relaxes, by 0.03 eV for O (2%; 8 molecules; 0.05 eV in the final-state part alone), 0.18 eV for Si (7%; 6 molecules; 0.11 eV in the final-state part alone) and 0.04 eV for N (1%; 8 molecules; 0.02 eV in the final-state part alone). In tests on a few insulators and semiconductors, a line moved by 0.03 eV on average and 0.16 at most with the holes twice as far apart, at the same coverage (21 holes, in PBEsol); by 0.03 eV on average and 0.10 at most with a thicker slab (9 holes, in PBEsol); by 0.01 eV on average and 0.08 at most with a finer k-mesh (15 holes, in PBEsol); by 0.03 eV on average and 0.13 at most with a cutoff of 600 eV and exact projectors (9 holes, in r²SCAN). Between our thin slabs of one compound, the distance of the substrate's own lines from each other varies by up to about 0.4 eV (0.7 in SrTiO₃). No shift of a surface species from a free molecule was checked against measurements, and such a one also has the error of the face's vacuum level. The lines are for this coverage, and include the field of the species in the other cells. In three PBEsol tests outside metals, a quarter of the coverage moved a line by 0.14 to 0.37 eV, or 14 to 27% of the species' change to the vacuum level. A line also depends on its structure: bonds 0.02 Å shorter moved one molecule's Hf 4f by 0.22 eV.", "substrate": {"about": "Its own lines are of a hole on one atom near the clean slab's middle, which is only 5 Å under its outermost atoms, moved by their initial-state shifts to the mean of that element's atoms there.", "binding_energy_eV": {"Si 2p3/2": {"r²SCAN": 107.01, "HSE06": 107.09, "PBEsol": 106.86}, "N 1s": {"r²SCAN": 402.81, "HSE06": 402.91, "PBEsol": 402.93}}, "standard_deviation_of_those_atoms'_levels_in_r²SCAN_eV": {"Si": 0.25, "N": 0.38}, "electronic_permittivity_in_the_slab's_middle_in_r²SCAN": 4.0, "change_of_the_vacuum_level_from_the_clean_face's_in_r²SCAN_eV": 0.19}, "lines": [{"line": "O 1s", "atom": "O1", "which_is": "O, bonded to 2 Si of the surface", "atoms_like_it_with_itself": 1, "bond_lengths_ang": {"surface Si": [1.6, 1.61]}, "height_over_the_clean_face's_outermost_heavy_atom_ang": -3.0, "binding_energy_eV": {"r²SCAN": 537.27, "HSE06": 537.25, "PBEsol": 537.29}, "shifts": [{"from": "free H2O's O bonded to 2 H", "eV": {"r²SCAN": -2.63, "HSE06": -2.65, "PBEsol": -2.61}, "initial-state_part_in_r²SCAN_eV": 0.47, "final-state_part_in_r²SCAN_eV": -3.1}], "in_r²SCAN": {"bader_charge_without_and_with_the_hole_e": [-1.63, -0.92], "species'_gain_of_bader_electrons_with_the_hole": 0.29, "correction_for_the_hole's_images_already_included_eV": 2.05}}, {"line": "Si 2p3/2", "atom": "Si2", "which_is": "surface Si bonded to 3 N, and to O of the species", "atoms_like_it_with_itself": 2, "bond_lengths_ang": {"N": [1.66, 1.69, 1.72], "species O": [1.61]}, "height_over_the_clean_face's_outermost_heavy_atom_ang": -3.8, "binding_energy_eV": {"r²SCAN": 106.85, "HSE06": 106.9, "PBEsol": 106.7}, "shifts": [{"from": "the substrate's own line", "eV": {"r²SCAN": -0.17, "HSE06": -0.19, "PBEsol": -0.16}, "initial-state_part_in_r²SCAN_eV": -0.37, "final-state_part_in_r²SCAN_eV": 0.2}], "in_r²SCAN": {"bader_charge_without_and_with_the_hole_e": [3.12, 3.21], "range_of_the_like_atoms'_initial-state_shifts_from_this_one_eV": [0.0, 0.34], "correction_for_the_hole's_images_already_included_eV": 2.01}}, {"line": "N 1s", "atom": "N3", "which_is": "surface N bonded to N and 2 Si", "atoms_like_it_with_itself": 1, "bond_lengths_ang": {"N": [1.45], "Si": [1.73, 1.76]}, "height_over_the_clean_face's_outermost_heavy_atom_ang": -3.3, "binding_energy_eV": {"r²SCAN": 404.08, "HSE06": 404.19, "PBEsol": 404.18}, "shifts": [{"from": "the substrate's own line", "eV": {"r²SCAN": 1.26, "HSE06": 1.28, "PBEsol": 1.25}, "initial-state_part_in_r²SCAN_eV": 1.17, "final-state_part_in_r²SCAN_eV": 0.09}], "in_r²SCAN": {"bader_charge_without_and_with_the_hole_e": [-1.52, -1.21], "correction_for_the_hole's_images_already_included_eV": 2.06}}, {"line": "N 1s", "atom": "N4", "which_is": "surface N bonded to H, N and Si", "atoms_like_it_with_itself": 1, "bond_lengths_ang": {"H": [1.01], "N": [1.45], "Si": [1.7]}, "height_over_the_clean_face's_outermost_heavy_atom_ang": -2.6, "binding_energy_eV": {"r²SCAN": 404.29, "HSE06": 404.36, "PBEsol": 404.35}, "shifts": [{"from": "the substrate's own line", "eV": {"r²SCAN": 1.47, "HSE06": 1.45, "PBEsol": 1.41}, "initial-state_part_in_r²SCAN_eV": 1.08, "final-state_part_in_r²SCAN_eV": 0.39}], "in_r²SCAN": {"bader_charge_without_and_with_the_hole_e": [-1.23, -1.12], "correction_for_the_hole's_images_already_included_eV": 2.1}}, {"line": "Si 2p3/2", "atom": "Si5", "which_is": "surface Si bonded to F and 3 N", "atoms_like_it_with_itself": 1, "bond_lengths_ang": {"F": [1.59], "N": [1.7, 1.7, 1.72]}, "height_over_the_clean_face's_outermost_heavy_atom_ang": -1.7, "binding_energy_eV": {"r²SCAN": 107.54, "HSE06": 107.61, "PBEsol": 107.36}, "shifts": [{"from": "the substrate's own line", "eV": {"r²SCAN": 0.53, "HSE06": 0.52, "PBEsol": 0.5}, "initial-state_part_in_r²SCAN_eV": -0.03, "final-state_part_in_r²SCAN_eV": 0.56}], "in_r²SCAN": {"bader_charge_without_and_with_the_hole_e": [3.14, 3.24], "correction_for_the_hole's_images_already_included_eV": 2.18}}], "agreement_of_the_functionals": {"shifts_whose_sign_they_agree_on": 5, "shifts_whose_sign_they_disagree_on": 0, "their_mean_span": "0.04 eV, or 3% of the shifts' mean size"}, "clean_face's_top_atoms'_binding_energies_in_r²SCAN_eV": ["N bonded to H and 2 Si, 1.8 Å deep: 403.38", "Si bonded to F and 3 N, 2.2 Å deep: 107.42", "Si bonded to F and 3 N, 1.5 Å deep: 107.99", "Si bonded to 4 N, 3.0 Å deep: 107.02", "N bonded to 3 Si, 3.1 Å deep: 402.11", "N bonded to 3 Si, 2.1 Å deep: 403.18"], "structure": {"about": "In Å, with z along the outward normal. The atoms with lines are numbered, and the rest of the species and the slab's nearest atoms follow.", "cell_ang": [[10.728, 0.0, 0.0], [0.593, 10.854, 0.0], [0.0, 0.0, 19.0]], "atoms": ["O1 0.00 0.00 0.00", "Si2 -0.53 1.28 -0.82", "N3 3.65 -1.22 -0.30", "N4 2.44 -0.92 0.45", "Si5 1.69 -2.18 1.30", "H 2.28 0.07 0.58", "F 1.47 -1.79 2.82", "Si -0.86 -1.35 -0.02", "N 0.59 2.44 -0.41", "N -2.13 1.56 -0.37", "N 2.81 -3.45 1.23", "N -0.48 1.01 -2.52", "N 0.13 -2.55 0.65", "Si 3.10 -0.78 -1.87", "Si 5.14 -1.01 0.61", "H 3.25 -3.72 2.10", "F 4.61 -0.75 2.09", "N -1.38 -1.55 -1.66", "N -2.25 -1.07 0.96", "N 4.67 -0.54 -2.68", "N 2.83 0.92 -1.79", "Si -2.49 3.28 -0.55", "Si 1.98 2.38 -1.45", "Si -1.54 -0.38 -2.89", "N 6.10 -2.44 0.62", "Si -2.95 0.50 0.76", "N -4.58 0.37 0.23", "Si 3.34 -4.29 -0.15", "Si 0.25 4.11 -0.01"]}, "run_times": ["the ground state of a slab in VASP, in PBEsol and then r²SCAN and then HSE06, with its answer to a field (96 atoms): 484 s on 16 vCPUs (AMD EPYC).", "a core hole of a slab in VASP, in PBEsol and then r²SCAN and then HSE06, 5 runs (96 atoms): 243 to 394 s each on 16 vCPUs (AMD EPYC, Intel Xeon)."]}